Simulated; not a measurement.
{"series": "Binding of C₂H₇NO, to give M(II) with 1 × ethanolamine, at a net charge of +2", "what_changes": "the element M", "about": "These values are gathered from the members' own records, and the series may have further members that aren't given here. A pair of members is compared in the methods that have both. The methods disagree on it if two put it in opposite orders, each by more than any stated margin, and it's otherwise too close to tell if one is within that margin. Signs are counted likewise. A percentage is null where the mean size is within the margin. Agreement between methods doesn't show that they're right.", "quantities": [{"quantity": "log₁₀ K of binding, with 12 outer waters", "methods_and_checks": ["Single points in def2-TZVPD and SMD water, with any CCSD(T) in a local approximation (DLPNO) and near its basis limit, on B3LYP-D4's structures and vibrations of the lowest forms that a learned potential proposed, at 25 °C. Any CCSD(T) has ωB97M-V's outer waters. All methods share their arrangements, which scatter by about 6 kJ/mol a solute, so small differences between members may be chance. Against 553 binding constants that were measured, or follow from measured constants, ωB97M-V's values with 12 outer waters were 2.5 powers of ten off on average (50% of their mean size), with a mean error of +1.8. The other methods' average misses were: PBE0-D3(BJ) 3.3, r²SCAN-D4 2.9, CCSD(T) 2.5 (on 131). Between like-charged cases that differ only in the ion or the ligand, the 2741 changes were off by 67% of their measured mean size, and 92% of the 1754 of a power of ten or more had the right sign. Within one oxidation state, the 2708 changes were off by 67% of their measured mean size, and 92% of the 1736 of a power of ten or more had the right sign. The check of ωB97M-V, whose marks were 2 powers of ten, 50% and 85%, was missed."], "members": [{"member": "Mn", "note": "[Mn(H₂O)₆]²⁺ + C₂H₇NO ⇌ [Mn(C₂H₇NO)(H₂O)₄]²⁺ + 2 H₂O. Its record lists a doubt.", "ωB97M-V": 3.0, "PBE0-D3(BJ)": 3.7, "r²SCAN-D4": 2.8}, {"member": "Fe", "note": "[Fe(H₂O)₆]²⁺ + C₂H₇NO ⇌ [Fe(C₂H₇NO)(H₂O)₄]²⁺ + 2 H₂O.", "ωB97M-V": 5.5, "PBE0-D3(BJ)": 6.3, "r²SCAN-D4": 5.4}, {"member": "Co", "note": "[Co(H₂O)₆]²⁺ + C₂H₇NO ⇌ [Co(C₂H₇NO)(H₂O)₄]²⁺ + 2 H₂O.", "ωB97M-V": 4.5, "PBE0-D3(BJ)": 4.9, "r²SCAN-D4": 4.0}, {"member": "Ni", "note": "[Ni(H₂O)₆]²⁺ + C₂H₇NO ⇌ [Ni(C₂H₇NO)(H₂O)₄]²⁺ + 2 H₂O.", "ωB97M-V": 6.8, "PBE0-D3(BJ)": 7.8, "r²SCAN-D4": 6.6}, {"member": "Cu", "note": "[Cu(H₂O)₆]²⁺ + C₂H₇NO ⇌ [Cu(C₂H₇NO)(H₂O)₄]²⁺ + 2 H₂O.", "ωB97M-V": 7.7, "PBE0-D3(BJ)": 8.8, "r²SCAN-D4": 7.8}, {"member": "Zn", "note": "[Zn(H₂O)₆]²⁺ + C₂H₇NO ⇌ [Zn(C₂H₇NO)(H₂O)₄]²⁺ + 2 H₂O.", "ωB97M-V": 5.8, "PBE0-D3(BJ)": 5.5, "r²SCAN-D4": 4.8, "CCSD(T)": 6.4}, {"member": "Ru", "note": "[Ru(H₂O)₆]²⁺ + C₂H₇NO ⇌ [Ru(C₂H₇NO)(H₂O)₄]²⁺ + 2 H₂O. Its record lists a doubt.", "ωB97M-V": 10.1, "PBE0-D3(BJ)": 11.0, "r²SCAN-D4": 10.7, "CCSD(T)": 11.5}, {"member": "Pd", "note": "[Pd(H₂O)₄]²⁺ + C₂H₇NO ⇌ [Pd(C₂H₇NO)(H₂O)₂]²⁺ + 2 H₂O. Its record lists a doubt.", "ωB97M-V": 10.8, "PBE0-D3(BJ)": 11.6, "r²SCAN-D4": 10.9, "CCSD(T)": 12.9}, {"member": "Cd", "note": "[Cd(H₂O)₇]²⁺ + C₂H₇NO ⇌ [Cd(C₂H₇NO)(H₂O)₄]²⁺ + 3 H₂O.", "ωB97M-V": 4.7, "PBE0-D3(BJ)": 7.9, "r²SCAN-D4": 4.8, "CCSD(T)": 6.0}, {"member": "Sn", "note": "[Sn(H₂O)₅]²⁺ + C₂H₇NO ⇌ [Sn(C₂H₈NO)(OH)(H₂O)₂]²⁺ + 2 H₂O.", "ωB97M-V": 8.6, "PBE0-D3(BJ)": 8.5, "r²SCAN-D4": 8.1}, {"member": "Pt", "note": "[Pt(H₂O)₄]²⁺ + C₂H₇NO ⇌ [Pt(C₂H₇NO)(H₂O)₂]²⁺ + 2 H₂O.", "ωB97M-V": 13.5, "PBE0-D3(BJ)": 14.8, "r²SCAN-D4": 14.3, "CCSD(T)": 15.8}, {"member": "Hg", "note": "[Hg(H₂O)₆]²⁺ + C₂H₇NO ⇌ [Hg(C₂H₇NO)(H₂O)₃]²⁺ + 3 H₂O.", "ωB97M-V": 8.5, "PBE0-D3(BJ)": 11.0, "r²SCAN-D4": 9.3, "CCSD(T)": 11.4}, {"member": "Pb", "note": "[Pb(H₂O)₆]²⁺ + C₂H₇NO ⇌ [Pb(C₂H₇NO)(H₂O)₃]²⁺ + 3 H₂O. Its record lists a doubt.", "ωB97M-V": 3.3, "PBE0-D3(BJ)": 3.1, "r²SCAN-D4": 2.4}], "agreement": {"margin": 0.5, "all methods": {"on_each_member's_sign": {"agree": 13, "disagree": 0}, "on_each_pair's_order": {"agree": 68, "disagree": 2, "too_close_to_tell": 8}}, "PBE0-D3(BJ) against ωB97M-V": {"on_each_member's_sign": {"agree": 13, "disagree": 0}, "on_each_pair's_order": {"agree": 69, "disagree": 2, "too_close_to_tell": 7}, "mean_difference": 0.931, "mean_absolute_difference_as_percent_of_the_mean_size": 14.3, "mean_absolute_difference_in_changes_between_members_as_percent_of_their_mean_size": 30.1}, "r²SCAN-D4 against ωB97M-V": {"on_each_member's_sign": {"agree": 13, "disagree": 0}, "on_each_pair's_order": {"agree": 71, "disagree": 0, "too_close_to_tell": 7}, "mean_difference": -0.0692, "mean_absolute_difference_as_percent_of_the_mean_size": 6.4, "mean_absolute_difference_in_changes_between_members_as_percent_of_their_mean_size": 18.5}, "CCSD(T) against ωB97M-V": {"on_each_member's_sign": {"agree": 6, "disagree": 0}, "on_each_pair's_order": {"agree": 13, "disagree": 0, "too_close_to_tell": 2}, "mean_difference": 1.77, "mean_absolute_difference_as_percent_of_the_mean_size": 19.9, "mean_absolute_difference_in_changes_between_members_as_percent_of_their_mean_size": 25.1}}}, {"quantity": "log₁₀ K of binding, with no outer waters", "methods_and_checks": ["Single points in def2-TZVPD and SMD water, with any CCSD(T) in a local approximation (DLPNO) and near its basis limit, on B3LYP-D4's structures and vibrations of the lowest forms that a learned potential proposed, at 25 °C. Each species' form was chosen by ωB97M-V, allowing for outer waters, and so needn't be its lowest without them, or in another method. Against 553 binding constants that were measured, or follow from measured constants, ωB97M-V's values with no outer waters were 9.3 powers of ten off on average (185% of their mean size), with a mean error of +9.3. The other methods' average misses were: PBE0-D3(BJ) 10.0, r²SCAN-D4 10.1, LC-ωPBE-D3(BJ) 10.4, CCSD(T) 9.1 (on 188). Between like-charged cases that differ only in the ion or the ligand, the 2741 changes were off by 121% of their measured mean size, and 93% of the 1754 of a power of ten or more had the right sign. Within one oxidation state, the 2708 changes were off by 120% of their measured mean size, and 93% of the 1736 of a power of ten or more had the right sign. The check of ωB97M-V, whose marks were 2 powers of ten, 50% and 85%, was missed."], "members": [{"member": "Mn", "note": "[Mn(H₂O)₆]²⁺ + C₂H₇NO ⇌ [Mn(C₂H₇NO)(H₂O)₄]²⁺ + 2 H₂O. Its record lists a doubt.", "ωB97M-V": 4.6, "PBE0-D3(BJ)": 5.1, "r²SCAN-D4": 4.3, "LC-ωPBE-D3(BJ)": 6.0}, {"member": "Fe", "note": "[Fe(H₂O)₆]²⁺ + C₂H₇NO ⇌ [Fe(C₂H₇NO)(H₂O)₄]²⁺ + 2 H₂O.", "ωB97M-V": 5.7, "PBE0-D3(BJ)": 6.2, "r²SCAN-D4": 5.7, "LC-ωPBE-D3(BJ)": 7.2}, {"member": "Co", "note": "[Co(H₂O)₆]²⁺ + C₂H₇NO ⇌ [Co(C₂H₇NO)(H₂O)₄]²⁺ + 2 H₂O.", "ωB97M-V": 6.8, "PBE0-D3(BJ)": 7.2, "r²SCAN-D4": 6.6, "LC-ωPBE-D3(BJ)": 8.4}, {"member": "Ni", "note": "[Ni(H₂O)₆]²⁺ + C₂H₇NO ⇌ [Ni(C₂H₇NO)(H₂O)₄]²⁺ + 2 H₂O.", "ωB97M-V": 8.3, "PBE0-D3(BJ)": 8.8, "r²SCAN-D4": 8.5, "LC-ωPBE-D3(BJ)": 10.2}, {"member": "Cu", "note": "[Cu(H₂O)₆]²⁺ + C₂H₇NO ⇌ [Cu(C₂H₇NO)(H₂O)₄]²⁺ + 2 H₂O.", "ωB97M-V": 10.4, "PBE0-D3(BJ)": 11.0, "r²SCAN-D4": 11.2, "LC-ωPBE-D3(BJ)": 12.5}, {"member": "Zn", "note": "[Zn(H₂O)₆]²⁺ + C₂H₇NO ⇌ [Zn(C₂H₇NO)(H₂O)₄]²⁺ + 2 H₂O.", "ωB97M-V": 6.6, "PBE0-D3(BJ)": 7.1, "r²SCAN-D4": 6.3, "LC-ωPBE-D3(BJ)": 8.2, "CCSD(T)": 7.2}, {"member": "Ru", "note": "[Ru(H₂O)₆]²⁺ + C₂H₇NO ⇌ [Ru(C₂H₇NO)(H₂O)₄]²⁺ + 2 H₂O. Its record lists a doubt.", "ωB97M-V": 12.2, "PBE0-D3(BJ)": 13.6, "r²SCAN-D4": 13.3, "LC-ωPBE-D3(BJ)": 13.9, "CCSD(T)": 13.6}, {"member": "Pd", "note": "[Pd(H₂O)₄]²⁺ + C₂H₇NO ⇌ [Pd(C₂H₇NO)(H₂O)₂]²⁺ + 2 H₂O. Its record lists a doubt.", "ωB97M-V": 17.1, "PBE0-D3(BJ)": 18.3, "r²SCAN-D4": 18.1, "LC-ωPBE-D3(BJ)": 18.6, "CCSD(T)": 19.2}, {"member": "Cd", "note": "[Cd(H₂O)₇]²⁺ + C₂H₇NO ⇌ [Cd(C₂H₇NO)(H₂O)₄]²⁺ + 3 H₂O.", "ωB97M-V": 7.1, "PBE0-D3(BJ)": 8.6, "r²SCAN-D4": 6.3, "LC-ωPBE-D3(BJ)": 9.6, "CCSD(T)": 8.4}, {"member": "Sn", "note": "[Sn(H₂O)₅]²⁺ + C₂H₇NO ⇌ [Sn(C₂H₈NO)(OH)(H₂O)₃]²⁺ + H₂O.", "ωB97M-V": 7.3, "PBE0-D3(BJ)": 8.4, "r²SCAN-D4": 8.5, "LC-ωPBE-D3(BJ)": 8.9, "CCSD(T)": 8.6}, {"member": "Pt", "note": "[Pt(H₂O)₄]²⁺ + C₂H₇NO ⇌ [Pt(C₂H₇NO)(H₂O)₂]²⁺ + 2 H₂O.", "ωB97M-V": 18.5, "PBE0-D3(BJ)": 19.7, "r²SCAN-D4": 19.3, "LC-ωPBE-D3(BJ)": 19.9, "CCSD(T)": 20.7}, {"member": "Hg", "note": "[Hg(H₂O)₆]²⁺ + C₂H₇NO ⇌ [Hg(C₂H₇NO)(H₂O)₃]²⁺ + 3 H₂O.", "ωB97M-V": 10.6, "PBE0-D3(BJ)": 12.1, "r²SCAN-D4": 10.5, "LC-ωPBE-D3(BJ)": 12.9, "CCSD(T)": 13.5}, {"member": "Pb", "note": "[Pb(H₂O)₆]²⁺ + C₂H₇NO ⇌ [Pb(C₂H₇NO)(H₂O)₄]²⁺ + 2 H₂O. Its record lists a doubt.", "ωB97M-V": 5.5, "PBE0-D3(BJ)": 6.2, "r²SCAN-D4": 5.5, "LC-ωPBE-D3(BJ)": 6.8, "CCSD(T)": 6.3}], "agreement": {"margin": 0.5, "all methods": {"on_each_member's_sign": {"agree": 13, "disagree": 0}, "on_each_pair's_order": {"agree": 68, "disagree": 2, "too_close_to_tell": 8}}, "PBE0-D3(BJ) against ωB97M-V": {"on_each_member's_sign": {"agree": 13, "disagree": 0}, "on_each_pair's_order": {"agree": 69, "disagree": 0, "too_close_to_tell": 9}, "mean_difference": 0.892, "mean_absolute_difference_as_percent_of_the_mean_size": 9.6, "mean_absolute_difference_in_changes_between_members_as_percent_of_their_mean_size": 10.2}, "r²SCAN-D4 against ωB97M-V": {"on_each_member's_sign": {"agree": 13, "disagree": 0}, "on_each_pair's_order": {"agree": 70, "disagree": 0, "too_close_to_tell": 8}, "mean_difference": 0.262, "mean_absolute_difference_as_percent_of_the_mean_size": 5.6, "mean_absolute_difference_in_changes_between_members_as_percent_of_their_mean_size": 15.5}, "LC-ωPBE-D3(BJ) against ωB97M-V": {"on_each_member's_sign": {"agree": 13, "disagree": 0}, "on_each_pair's_order": {"agree": 71, "disagree": 0, "too_close_to_tell": 7}, "mean_difference": 1.72, "mean_absolute_difference_as_percent_of_the_mean_size": 18.6, "mean_absolute_difference_in_changes_between_members_as_percent_of_their_mean_size": 8.6}, "CCSD(T) against ωB97M-V": {"on_each_member's_sign": {"agree": 8, "disagree": 0}, "on_each_pair's_order": {"agree": 25, "disagree": 0, "too_close_to_tell": 3}, "mean_difference": 1.57, "mean_absolute_difference_as_percent_of_the_mean_size": 14.8, "mean_absolute_difference_in_changes_between_members_as_percent_of_their_mean_size": 15.8}}}, {"quantity": "the product's shortest bond from the centre to that ligand, in Å", "methods_and_checks": ["B3LYP-D4 in C-PCM water, with no outer waters. Each species' form was chosen by ωB97M-V, allowing for outer waters, and so needn't be its lowest without them, or in another method."], "members": [{"member": "Mn", "note": "In [Mn(C₂H₇NO)(H₂O)₄]²⁺.", "B3LYP-D4": 2.236}, {"member": "Fe", "note": "In [Fe(C₂H₇NO)(H₂O)₄]²⁺.", "B3LYP-D4": 2.161}, {"member": "Co", "note": "In [Co(C₂H₇NO)(H₂O)₄]²⁺.", "B3LYP-D4": 2.117}, {"member": "Ni", "note": "In [Ni(C₂H₇NO)(H₂O)₄]²⁺.", "B3LYP-D4": 2.071}, {"member": "Cu", "note": "In [Cu(C₂H₇NO)(H₂O)₄]²⁺.", "B3LYP-D4": 1.991}, {"member": "Zn", "note": "In [Zn(C₂H₇NO)(H₂O)₄]²⁺.", "B3LYP-D4": 2.093}, {"member": "Ru", "note": "In [Ru(C₂H₇NO)(H₂O)₄]²⁺.", "B3LYP-D4": 2.092}, {"member": "Pd", "note": "In [Pd(C₂H₇NO)(H₂O)₂]²⁺.", "B3LYP-D4": 2.014}, {"member": "Cd", "note": "In [Cd(C₂H₇NO)(H₂O)₄]²⁺.", "B3LYP-D4": 2.284}, {"member": "Sn", "note": "In [Sn(C₂H₈NO)(OH)(H₂O)₃]²⁺.", "B3LYP-D4": 2.444}, {"member": "Pt", "note": "In [Pt(C₂H₇NO)(H₂O)₂]²⁺.", "B3LYP-D4": 2.025}, {"member": "Hg", "note": "In [Hg(C₂H₇NO)(H₂O)₃]²⁺.", "B3LYP-D4": 2.168}, {"member": "Pb", "note": "In [Pb(C₂H₇NO)(H₂O)₄]²⁺.", "B3LYP-D4": 2.471}]}]}